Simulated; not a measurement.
{"formula": "Fe7Al", "space_group": "I4/mmm", "property": "relaxed structure and formation energy", "method": {"name": "r²SCAN", "program": "dft", "known_error": "On magnetic metals in our tests, it missed measured formation enthalpies by 0.08 eV per atom and volumes by 2% on average. Its competing phases and elements may have used one too. Put on one zero, their energies agreed within 0.13 meV per atom in nine of ten, but about one magnetic run in fifty ended in another state."}, "notes": ["A learned potential took the relaxation's first steps, and DFT finished it. No distortion of lower symmetry was looked for, except any that an order of spins or orbitals brings, so the crystal may be unstable against one.", "The hull is built from a list of measured and predicted phases of these elements, in the same method. Most of those were relaxed by a learned potential and then loosely by DFT, which in a few left the potential's cell as it was.", "In our tests the cohesive energies of 22 transition metals missed by 0.4 eV per atom on average, and a compound carries its elements' errors in proportion.", "The states at the Fermi level are averaged over about 0.1 eV.", "A label such as Fe1 counts that element's sites, in the structure's order.", "The formation energy is relative to ferromagnetic bcc Fe and fcc Al.", "Our list of phases has no other structure of this formula, so none was compared.", "r²SCAN puts the magnetic metals Cr, Fe and Co too low in energy beside many of their compounds, so one that has been made can seem unstable, most of all where that element is among its competing phases. In our tests, the formation energies of CoSb, Co₂P, Zr₂Co, HfCo₂, FeGe, FeSi and Cr₃Si lay about 0.1 to 0.2 eV per atom above measured ones, but those of Pt's alloys with Cr or Fe (CrPt₃, FePt, FePt₃ and Fe₃Pt) lay about as far below.", "r²SCAN can give a metal moments that are too large, or that the real one lacks, and can choose the wrong order."], "values": {"formation_energy_eV_per_atom": -0.098, "energy_above_hull_meV_per_atom": 5, "cohesive_energy_eV_per_atom": 4.63, "band_gap_eV": 0.0, "states_at_fermi_level_per_eV_per_atom": 0.45, "unenhanced_sommerfeld_coefficient_mJ_per_K2_per_mol_of_atoms": 1.05, "density_g_per_cm3": 7.31, "volume_Å3_per_atom": 11.86, "magnetic_order": "ferromagnetic", "kind_of_order_is_decided_in_this_method": true, "net_moment_μB_per_formula_unit": 17.6, "dimensions_of_bonding": 3, "is_polar": false, "nearest_neighbours_Å": {"Fe–Fe": 2.45, "Fe–Al": 2.51}, "neighbours": {"Fe1": "10 Fe (8 at 2.51 and 2 at 2.89 Å) and 4 Al at 2.88 Å", "Fe2": "13 Fe (8 at 2.45 to 2.48 and 5 at 2.88 to 2.89 Å) and 1 Al at 2.84 Å", "Fe3": "12 Fe at 2.45 to 2.95 Å and 2 Al at 2.51 Å", "Al": "14 Fe (8 at 2.51, 2 at 2.84 and 4 at 2.88 Å)"}, "lowest_mixture_of_other_formulas": [{"formula": "Fe5Al", "space_group": "C2/m", "share_of_atoms": 0.75, "formation_energy_eV_per_atom": -0.138, "structure_is_by_analogy": true}, {"formula": "Fe", "share_of_atoms": 0.25}], "energy_above_that_mixture_meV_per_atom": 5}, "structure": {"cell": {"a": 4.067, "c": 11.473}, "sites": [["Fe", "2a", 0, 0, 0], ["Fe", "4e", 0, 0, 0.2523], ["Fe", "8g", 0, 0.5, 0.1286], ["Al", "2b", 0, 0, 0.5]], "relaxed_in": "r²SCAN", "before_relaxation": {"source": "a calculated one from the Alexandria database", "space_group": "I4/mmm", "cell": {"a": 4.059, "c": 11.472}, "sites": [["Fe", "2a", 0, 0, 0], ["Fe", "4e", 0, 0, 0.2519], ["Fe", "8g", 0, 0.5, 0.1286], ["Al", "2b", 0, 0, 0.5]]}}, "notes_on_the_results": {"notes": ["The relaxed crystal is itself among the listed phases, one from Alexandria."]}, "run_times": {"relaxation_and_ground_state": ["The learned potential PET-OMat, first guess at the structure, which DFT may not use (8 atoms): 11 s on 4 vCPUs (AMD EPYC).", "r²SCAN single point, 16 runs: from 7 s (8 atoms, 400 k-points, light settings) to 24 s (16 atoms, 196 k-points, spin-polarised, light settings) on 4 vCPUs (AMD EPYC), summing to 3.9 min.", "r²SCAN single point, 10 runs (spin-polarised): from 9 s (16 atoms, 200 k-points, light settings) to 27 s (16 atoms, 432 k-points) on 16 vCPUs (AMD EPYC), summing to 2.1 min.", "r²SCAN relaxation, 3 runs (spin-polarised): from 12 s (8 atoms, 400 k-points, 6 steps) to 23 s (16 atoms, 196 k-points, 6 steps) on 16 vCPUs (AMD EPYC), summing to 57 s.", "r²SCAN single point (8 atoms, 400 k-points, spin-polarised, light settings): 2.2 min on 4 vCPUs (AMD EPYC).", "r²SCAN single point with band energies (8 atoms, 864 k-points, bands at 187 k-points, spin-polarised): 15 s on 16 vCPUs (AMD EPYC).", "Together these used 78 vCPU-minutes."]}}